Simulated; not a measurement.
{"formula": "Na2CaOsCl8", "space_group": "P2/m", "property": "refractive index and optical absorption", "method": {"name": "r²SCAN+rVV10 by independent particles, moved to HSE06's gap, without excitons, local fields, phonons or spin–orbit coupling", "program": "dft", "known_error": "We have no test on magnets, and in our tests on 54 other crystals with direct gaps over 1.2 eV, it missed the refractive index measured below the gap by 3% on average."}, "notes": ["Spin–orbit coupling, which is left out, may change the gap and this spectrum.", "The onsets share the error of HSE06's gap. In our one test on a magnet of a 4d or 5d metal HSE06's gap was about 2 eV wider than the measured one, and in 44 magnetic insulators of 3d metals it missed by 0.7 eV on average.", "The remaining notes are on the crystal's structure and ground state.", "Without a U, the gap in r²SCAN+rVV10 of a compound with moments on an open d shell can be several times too narrow.", "With spin–orbit coupling a gap in r²SCAN+rVV10 is usually too narrow, so it needn't be nearer the real one than the gap without.", "The magnetic orders were compared without spin–orbit coupling, which is strong on Os, and can change which is lowest.", "r²SCAN+rVV10 can choose the wrong magnetic order, or give one to a crystal that really has none."], "caution": "Some of these results are doubtful; see the notes after them.", "values": {"refractive_index_at_long_wavelengths": 1.86, "electronic_permittivity": 3.46, "refractive_index_at_589_nm": 1.94, "refractive_index_at_589_nm_by_polarisation": {"at 41° from a": 1.88, "along b": 1.91, "at 42° from c": 2.04}, "birefringence_at_long_wavelengths": 0.086, "birefringence_at_589_nm": 0.153, "abbe_number": null, "onset_of_direct_absorption_at_1_per_μm_eV": 1.97, "onset_above_band_gap_eV": 0.09, "onset_of_direct_absorption_at_10_per_μm_eV": 2.48, "direct_absorption_at_589_nm_per_μm": 0, "efficiency_of_an_ideal_solar_cell_0.5_μm_thick_by_direct_absorption_percent": 10.7}, "structure": {"cell": {"a": 6.023, "b": 7.914, "c": 6.277, "beta": 90.96}, "sites": [["Na", "2i", 0, 0.2489, 0], ["Ca", "1g", 0.5, 0, 0.5], ["Os", "1h", 0.5, 0.5, 0.5], ["Cl", "2m", 0.2359, 0, 0.1672], ["Cl", "2n", 0.2836, 0.5, 0.1927], ["Cl", "4o", 0.2729, 0.2879, 0.6451]], "relaxed_in": "r²SCAN+rVV10", "starting_structure": "a calculated one from the Alexandria database"}, "ground_state": {"method": "r²SCAN+rVV10", "program": "dft", "energy_above_hull_meV_per_atom": 62, "magnetic_order": "antiferromagnetic"}, "notes_on_the_results": {"notes": ["Every transition is moved up by 1.17 eV, which makes the least direct gap 1.89 eV, as in HSE06. That is also its band gap, to within 0.02 eV.", "The transition across r²SCAN+rVV10's least direct gap is forbidden or nearly so: its Kane energy 2|p|²/m is under 0.01 eV. No transition at that point up to 3.0 eV higher has a mean Kane energy of 1 eV.", "Some polarisation reaches 1 per μm at 1.96 eV, but from 2.06 to 2.41 eV none does, and only at 2.67 eV do they all. The first polarisation lies at 26° from c and the last along b, 90° apart. In between, the strongest absorption falls back to 0.00 per μm, at 2.20 eV.", "Up to 9 eV, the mean ε₂, smoothed by 0.1 eV, has 7 peaks, of which the lowest in energy and the most prominent are 0.90 at 2.8 eV, 2.0 at 4.2 eV, 2.2 at 6.5 eV and 4.6 at 7.8 eV.", "The mean index doesn't rise from 656 nm to 486, where it is 1.96 and 1.90, so it has no Abbe number.", "Sunlight (AM1.5G) offers 17.4 mA/cm² above the band gap of 1.88 eV, of which a film 500 nm thick on a mirror, with no reflection at its front, absorbs 7.5. With only the radiative loss of a perfect absorber with that gap, a film's efficiency would be 10.7%. That is as uncertain as the absorption near the edge.", "The shift exceeds the gap that it corrects, so the strength of the absorption near the edge is uncertain. Where that absorption is strong, the index is uncertain too, even at long wavelengths. In a magnet one shift for all transitions is crude, and those within an ion's own shell, which colour many such crystals, are missing. If p, d or f levels of Os form a band edge, spin–orbit coupling mixes them, which can brighten a weak or forbidden transition, though not one that parity forbids, and can shrink the spread between polarisations.", "A weaker band lies below the main absorption, and the onset at 1 per μm may be either's.", "The remaining notes are on the crystal's structure and ground state.", "By the formula's charges, its Os has four 5d electrons, and in an octahedron spin–orbit coupling usually leaves such an ion with no moment (J = 0). So the real crystal may well have no moments on Os, and no order of them. In our tests K₂OsBr₆ and Ba₂YIrO₆ kept their moments even with the coupling, though both are really non-magnetic (Warzanowski et al., doi:10.1103/PhysRevB.108.125120, 2023; and Hammerath et al., arXiv:1707.06027, 2017)."]}, "run_times": {"this_property": ["HSE06 single point with band energies (24 atoms, 16 k-points, bands at 3 k-points, spin-polarised): 62 s on 32 vCPUs (Intel Xeon).", "r²SCAN+rVV10 single point with independent-particle optics (24 atoms, 72 k-points, 36-point k-mesh for the optics, 229 bands, k·p interpolation between the k-points, spin-polarised): 2.9 min on 16 vCPUs (Intel Xeon).", "r²SCAN+rVV10 single point with independent-particle optics (24 atoms, 72 k-points, 1 k-point for the optics, 56 empty bands, spin-polarised): 90 s on 16 vCPUs (Intel Xeon).", "Together these used 1.7 vCPU-hours."]}}